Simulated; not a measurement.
{"material": "amorphous Ta₅₀Bi₂₆Nb₂₄ oxide", "nominal_atomic_percent": {"Bi": 8.02, "Nb": 7.41, "O": 69.14, "Ta": 15.43}, "how_its_cells_were_made": "The learned potential PET-MAD-S 1.6 cooled 6 melts of about 99 atoms (starting temperature 4200 to 4400 K) at 93 to 98 K/ps, with its pressure corrected to DFT's, to 45% of their starting temperature, and then to 300 K in a few ps. VASP, in r²SCAN+rVV10 without spin, then relaxed each glass's atoms and volume at 0 K. Springs kept the hot anions from pairing. So fast a quench leaves more disorder than a real glass has, and the composition may really crystallise or unmix.", "cells": 6, "density": {"method": "The volume that VASP's r²SCAN+rVV10 gave after the learned potential's quench.", "known_error": "It was 4% from the measured density (root mean square) in 45 oxide glasses and dense films.", "g_per_cm3": 7.0}, "thermal_conductivity": {"method": "Calculated by the harmonic theory of Allen and Feldman, in r²SCAN+rVV10 without spin, by our plane-wave PAW DFT code. That relaxed each cell's atoms again at its volume, to 0.003 eV/Å, and found its force constants by perturbation theory, at 500 eV and Γ. They were interpolated to 4×4×4 wavevectors, with the long-ranged forces of the Born charges. A mode's diffusivity sums its couplings to the others by the heat flux, and we gave that sum's delta function a Gaussian's standard deviation of 0.98 to 1.1 meV, which is four spacings of the lower half of the modes. The modes have Bose–Einstein statistics, and the structure is frozen at every temperature. Anharmonicity, the long free paths of sound waves, any electrons' heat and a film's interfaces are left out.", "known_error": "It usually reads low, and it failed its check on films. For about 55 bulk oxide glasses at room temperature, it gave a median 0.8 of the measured value, and 0.65 to 1.1 for eight in ten. About a quarter of those were measured as diffusivities, which we multiplied by our own heat capacities. For 19 oxide and nitride films the median was 0.8 too, but that range was 0.5 to 1.6, and it predicted the changes between one laboratory's films no better than assuming none. In–Zn and In–Ga–Zn oxides read 0.45 to 0.75, and no oxide of Hf or Zr could be checked. Other temperatures are nearly unchecked, and the cold values can be much lower still, as Si₃N₄'s was at 100 K.", "numerical_tests": "In tests on three to fourteen oxide cells each, other k-points, a higher cutoff or HSE06 moved the value at 300 K by under 2%. Twice the atoms moved Al₂O₃'s by 2%, and SiO₂'s by −1 ± 8%. VASP's force constants, with our own sum, agreed within 3% in two cells.", "cautions": ["Some of these results are doubtful; see the notes after them."], "at_300_k_w_per_m_k": 0.605, "its_standard_error_over_the_cells": 0.02, "by_cell_at_300_k_w_per_m_k": {"1": 0.67, "2": 0.608, "3": 0.544, "4": 0.603, "5": 0.607, "6": 0.596}, "thermal_diffusivity_at_300_k_mm2_per_s": 0.286, "by_temperature_w_per_m_k": {"100 K": 0.312, "150 K": 0.42, "200 K": 0.501, "250 K": 0.56, "300 K": 0.605, "400 K": 0.663, "500 K": 0.697, "600 K": 0.717}, "notes_on_the_results": {"cautions": ["In cells 1 and 3, some interpolated modes away from Γ are imaginary, and are left out."]}}, "minimum_thermal_conductivity": {"method": "Cahill and Pohl's formula, for comparison, with the speeds of sound from Voigt's averages of VASP's r²SCAN+rVV10 elastic constants. For those a learned potential proposed how the ions follow a strain.", "known_error": "For about 75 oxides and nitrides, the value at 300 K was a median 1.0 times the measured one, and 0.7 to 1.6 for eight in ten. Such cells' Young's moduli average about a fifth under the measured ones, so the speeds are probably a tenth low.", "longitudinal_and_transverse_speeds_km_per_s": [3.62, 2.0], "at_300_k_w_per_m_k": 0.66, "at_high_temperature_w_per_m_k": 0.7}, "thermodynamics": {"method": "Our harmonic sums over the same r²SCAN+rVV10 modes of our DFT code, at constant volume.", "known_error": "They weren't checked against measurements. They leave out anharmonicity, expansion, the glass transition and the configurational entropy.", "heat_capacity_j_per_g_k": {"100 K": 0.139, "150 K": 0.198, "200 K": 0.243, "250 K": 0.277, "300 K": 0.302, "400 K": 0.335, "500 K": 0.354, "600 K": 0.366}, "vibrational_entropy_at_300_k_j_per_k_and_mole_of_atoms": 22.1, "zero_point_energy_mev_per_atom": 67.1}, "vibrations": {"method": "Our sums over the same harmonic r²SCAN+rVV10 modes and Allen–Feldman diffusivities of our DFT code, with the cells pooled. A participation ratio is 1 where all atoms share a mode's energy equally.", "known_error": "They weren't checked against measurements. In four cells of various glasses, VASP's wavenumbers agreed within about 5 cm⁻¹ (root mean square). So small a cell describes the lowest band poorly, and overstates a localised mode's participation ratio.", "columns": ["per cent of the modes", "their mean diffusivity in mm²/s", "per cent of the conductivity at 300 K", "their mean participation ratio at Γ", "per cent of the infrared intensity at Γ, by the Born charges of every cell"], "by_wavenumber_per_cm": {"0 to 100": [14.2, 0.395, 25.6, 0.22, 1.6], "100 to 200": [17.9, 0.274, 21.6, 0.36, 6.7], "200 to 300": [16.2, 0.281, 18.6, 0.38, 12.6], "300 to 400": [13.7, 0.26, 13.1, 0.33, 15.0], "400 to 500": [11.1, 0.215, 7.6, 0.25, 13.6], "500 to 600": [7.5, 0.217, 4.4, 0.18, 17.1], "600 to 700": [8.4, 0.249, 4.5, 0.2, 20.3], "700 to 800": [3.9, 0.368, 2.5, 0.21, 7.7], "800 to 900": [4.8, 0.272, 1.8, 0.17, 4.2], "900 to 1000": [2.3, 0.115, 0.3, 0.1, 1.4], "1000 to 1100": [0.1, 0.002, 0.0, 0.06, 0.0]}}, "dielectric_response": {"method": "Perturbation theory in r²SCAN+rVV10 by our DFT code, on a shifted 2×2×2 mesh, with the ions' part from the harmonic modes at Γ. One soft mode can dominate that part in a cell, so these are medians over every cell.", "known_error": "These weren't themselves checked against measurements. In 356 oxide cells both constants were a median 2% above those of a method in VASP, whose static constant erred by about 25% against measured oxides. That one was 1.6 to 1.8 times too high for five of nine films with much La or Zr, and only 0.4 to 0.6 of the four highest measured constants, those of Nb₂O₅, SrTa₂O₆, LaLuO₃ and a bismuth borate.", "electronic_dielectric_constant": 4.51, "static_dielectric_constant": 24.3, "mean_born_charges_e": {"Bi": 4.4, "Nb": 6.07, "O": -2.51, "Ta": 6.01}}, "run_times": ["r²SCAN+rVV10 relaxation, perturbation theory with a field and Allen–Feldman sums in our DFT code, 6 runs (97 to 104 atoms): 460 to 924 s each on 16 vCPUs (AMD EPYC)."]}